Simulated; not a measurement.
{"formula": "TaVMn2Ir2Al2", "space_group": "P-4m2", "property": "Bader charges", "method": {"name": "r²SCAN, with Bader's analysis of the density", "program": "our DFT code", "known_error": "In our tests on over 100 crystals, our DFT code's and VASP's mean charges of an element differed by 0.01 e in the median, and by about 0.3 e at most, in perchlorates, where our DFT code's match a calculation with all the electrons."}, "notes": ["Sites are numbered by element in the order of the structure's list, and are given only where an element's atoms differ by 0.05 e or more.", "A Bader charge is not an oxidation state: in a salt it's usually smaller, and in an alloy it also counts how the atoms share the space.", "Our own script averages the atoms' charges, and gives any maximum of the density on a bond between two like atoms of a non-metal or metalloid to those atoms.", "Electrons between the atoms, as in an electride, count as an atom's unless the density has a maximum there.", "The values leave out spin–orbit coupling."], "caution": "The crystal's structure or ground state is in some doubt; see the notes after the results.", "values": {"mean_charges_e": {"Ta": 1.33, "V": 1.17, "Mn": -0.38, "Ir": -2.91, "Al": 2.04}, "charges_of_unlike_sites_e": {"Al1": 2.01, "Al2": 2.08}, "mean_basin_volumes_Å3": {"Ta": 12.4, "V": 9.2, "Mn": 13.3, "Ir": 24.4, "Al": 5.0}}, "structure": {"cell": {"a": 4.228, "c": 5.99}, "sites": [["Ta", "1a", 0, 0, 0], ["V", "1c", 0.5, 0.5, 0.5], ["Mn", "2g", 0, 0.5, 0.2603], ["Ir", "2g", 0, 0.5, 0.7443], ["Al", "1b", 0.5, 0.5, 0], ["Al", "1d", 0, 0, 0.5]], "relaxed_in": "r²SCAN", "starting_structure": "a calculated one from the Open Quantum Materials Database"}, "ground_state": {"method": "r²SCAN", "program": "our DFT code", "energy_above_hull_meV_per_atom": 46, "magnetic_order": "none"}, "notes_on_the_results": {"notes": ["The remaining notes are on the crystal's structure and ground state.", "The ground state's bands, in r²SCAN, touch or overlap only slightly, and that functional can close a real gap."]}, "run_times": {"this_property": ["Our DFT code, r²SCAN single point with Bader charges (8 atoms, 810 k-points): 53 s on 4 vCPUs (Intel Xeon)."]}}